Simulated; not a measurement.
{"formula": "CeGdH2Cl4", "space_group": "P-6m2", "property": "magnetic ordering temperature, exchange couplings and magnons", "method": {"name": "r²SCAN+rVV10 fit to collinear orders' energies, with a classical Monte Carlo", "program": "The DFT code and UppASD 6.0.2", "known_error": "Our tests had too few crystals with such spins to give its error."}, "notes": ["These values belong to the calculated collinear order, which may well not be the real one, and another order would have others.", "The couplings are from the energies of collinear orders, with the relaxed crystal held. 18 runs were made, in cells of up to 32 atoms. The k-meshes have 32 to 192 points.", "The Curie–Weiss temperature is much rougher than an ordering temperature, and can have the wrong sign where couplings compete.", "The model leaves out the spins' dipolar energy, which matters where they order at a few kelvin.", "The remaining notes are on the crystal's structure and ground state.", "r²SCAN leaves the 4f electron of trivalent Ce at the Fermi level, which can make an insulator a metal. A partly filled 4f shell has several states in r²SCAN, and a calculation can end in one that is up to 0.1 eV per atom above the lowest.", "r²SCAN+rVV10 can choose the wrong magnetic order, or give one to a crystal that really has none."], "caution": "Some of these results are doubtful; see the notes after them.", "structure": {"cell": {"a": 3.876, "c": 12.907}, "sites": [["Ce", "1a", 0, 0, 0], ["Gd", "1b", 0, 0, 0.5], ["H", "1c", "1/3", "2/3", 0], ["H", "1f", "2/3", "1/3", 0.5], ["Cl", "2h", "1/3", "2/3", 0.3661], ["Cl", "2i", "2/3", "1/3", 0.14]], "relaxed_in": "r²SCAN+rVV10", "starting_structure": "a calculated one from the Open Quantum Materials Database"}, "values": {"neel_temperature_K": null}, "ground_state": {"method": "r²SCAN+rVV10", "program": "dft", "energy_above_hull_meV_per_atom": 14, "magnetic_order": "antiferromagnetic"}, "notes_on_the_results": {"notes": ["The fit is too poor for any of the figures below to be given as a value. Such a misfit comes from couplings of more than two spins, from orbitals that are filled differently in different orders, or from longer couplings than could be fitted.", "They are fitted to E = −Σ J e·e over pairs of unit vectors, so a positive J favours parallel spins. There are 7 couplings, out to 7.8 Å, which take in those of longer bonds. Of the couplings, 6 are too small to tell from none, and taken as none. The fit has no separate term for one bond within that reach, at 7.75 Å, so its coupling is either missing or taken in by others. The fit misses the energies by 24 meV per spin, where those energies span 73 meV per spin. The spins are Ce 1.0 and Gd 7.0 μB, by the orders' net moments. Spin–orbit coupling is left out, and the functional describes the f moments of Ce badly, so what follows may be far from the truth.", "The chief couplings in meV, each with the first atom's number of such neighbours and how their spins lie: Gd–Gd +15.6 (6 at 3.88 Å, 67% opposed).", "All of one atom's couplings add up to: Ce 0.00, Gd −31.3 meV. In such a sum each counts as positive where it favours this order. In the model, parallel spins lie 31 meV per spin below this order, with the structure held.", "Cooled in UppASD, the model ends in a spiral or canted state, 31 meV per spin below this order. In that state the Gd–Gd pairs at 3.88 Å that are opposed in this order have a mean cosine of +1.00. The gain is under twice what the fit misses its own energies by, so it doesn't show which state is really lower.", "In a classical Monte Carlo (UppASD) the cooled state orders at 168 K, against 363 K in mean field. That state isn't the collinear order that was calculated. In one direction its order has next to no stiffness, since its layers or chains are hardly coupled or since couplings cancel, and a lone layer or chain of such spins never quite orders. So the Monte Carlo's figure is only an estimate: the temperature at which the order spreads across the finite sample that was simulated, or across one of its layers. Whether and where the real crystal orders would depend on its anisotropy and on quantum fluctuations, which are left out. The Curie–Weiss temperature is +356 K for these classical spins.", "With the same couplings, quantum spins that all had one S would have mean-field and Curie–Weiss temperatures (S + 1)/S times as large as these classical ones. But the model's moments differ in size, and if the real spins do too, no such factor holds.", "The remaining notes are on the crystal's structure and ground state.", "Beside the open 4f shell of trivalent Ce, the gap in r²SCAN+rVV10 usually opens at the 4f levels, and one of this size was typically a third of HSE06's in our tests."]}, "run_times": {"this_property": ["r²SCAN+rVV10 single point, 16 runs (spin-polarised): from 43 s (16 atoms, 64 k-points) to 27 min (32 atoms, 36 k-points) on 16 vCPUs, summing to 87 min.", "r²SCAN+rVV10 single point, 2 runs (8 atoms, 192 k-points, spin-polarised): 64 to 67 s each on 4 vCPUs (Intel Xeon).", "UppASD, classical Heisenberg Monte Carlo temperature scan with the model's ground state (8 spins and 12 couplings per cell, supercells of some thousands of spins): 48 s on 16 vCPUs (AMD EPYC).", "Together these used 24 vCPU-hours."]}}